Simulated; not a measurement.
{"material": "amorphous Si₆₃Al₃₇ oxynitride with 30% N", "family": "silicate glasses and oxynitrides", "design": {"base": "Si", "second": "Al", "second_percent": 37, "third": null, "third_percent": 0, "fourth": null, "fourth_percent": 0, "nitrogen": 30}, "nominal_atomic_percent": {"Al": 14.35, "N": 18.36, "O": 42.85, "Si": 24.44}, "method": "One cell of this glass, which learned potentials quenched from the melt and DFT then relaxed. One cell's values scatter about the glass's. Springs kept the hot anions from pairing. So fast a quench leaves more disorder than a real glass has, and the composition may really crystallise or unmix. VASP then calculated the cells in r²SCAN+rVV10 at one k-point, without spin. A cell counts as relaxed if no force is over 0.15 eV/Å. A learned potential proposes how the ions follow a strain or a field, and directions in which it slides are pinned. That can leave one cell's modulus a fifth too high. The moduli are Voigt's averages, an upper bound. Neighbours are counted within 1.32 times the cation's usual distance to its three nearest anions, and their means are over the cations. The mean bond length averages each kind of bond's median. The formation energy is from the elements' crystals and molecules, whose runs had their own cutoff and k-meshes, with no correction. The electrons' responses are plain r²SCAN's. The spectrum is of independent electrons on a finer mesh, with the empty bands raised by HSE06's shift. Tauc's line is fitted where α is 30,000 to 200,000 per cm, and no gap is given where it ends well below the cells' lowest transitions. The index is at 633 nm, from ε∞ in a finite field, with that spectrum's dispersion.", "check_against_measurements": {"summary": "Against measurements on dense films and bulk glasses of oxides and oxynitrides, this method's mean error, and its root-mean-square error in a change, were: density 1% low and 5% (45 cases); Young's modulus 18% low and 21% (29 cases); index 1% high and 3% (34 cases); dielectric constant κ 3% low and 37% (76 cases); Tauc gap 13% low and 23% (31 cases, and 1 with no value). Over amorphous materials of all sorts, they were 1% high and 2% for 50 bond lengths, and 1% high and 13% for 53 coordination numbers. No formation energy or thermal conductivity was compared.", "properties": {"density": {"bar": "met", "least_change_taken_as_resolved": "12%"}, "Young's modulus": {"bar": "missed, with an error in a change of 21% (23% among films), against a bar of 11% and 64% for predicting no change", "least_change_taken_as_resolved": "26%"}, "refractive index": {"bar": "missed, with an error in a change of 4.1% among films, against a bar of 3.5% and 19% for predicting no change", "least_change_taken_as_resolved": "7%"}, "dielectric constant κ": {"bar": "missed, with an error in a change of 37% (45% among films), against a bar of 15% and 90% for predicting no change", "least_change_taken_as_resolved": "45%"}, "Tauc gap": {"bar": "missed, with an error in a change of 23%, against a bar of 9% and 39% for predicting no change", "least_change_taken_as_resolved": "26%"}, "mean bond length": {"bar": "missed, with an error in a change of 2.7% among films, against a bar of 2% and 22% for predicting no change", "least_change_taken_as_resolved": "4%"}, "mean coordination number": {"bar": "missed, with an error in a change of 13% (15% among films), against a bar of 10% and 69% for predicting no change", "least_change_taken_as_resolved": "17%"}}}, "atoms_in_the_cell": {"Al": 14, "N": 18, "O": 42, "Si": 24}, "density_g_per_cm3": 2.897, "youngs_modulus_gpa": 164.569, "mean_coordination": 4.184, "mean_bond_length_angstrom": 1.73, "formation_energy_ev_per_atom": -2.42, "static_dielectric_constant": 6.847, "refractive_index": 1.729, "tauc_gap_ev": 5.744, "bulk_modulus_gpa": 109.74, "shear_modulus_gpa": 65.824, "electronic_dielectric_constant": 2.937, "hse06_gap_between_levels_at_gamma_ev": 4.968, "failures": [], "structure_from_the_learned_potential": {"cubic_cell_side_angstrom": 10.443, "positions_angstrom": {"Al": [[2.295, 9.035, 9.224], [4.245, 2.723, 2.579], [7.88, 6.357, 2.753], [6.206, 1.65, 9.417], [9.246, 6.009, 10.119], [5.375, 6.086, 4.494], [1.122, 8.813, 6.206], [9.18, 8.485, 1.229], [1.108, 1.479, 6.343], [10.331, 3.77, 9.22], [2.548, 0.065, 1.857], [4.656, 9.045, 5.728], [4.622, 7.722, 2.655], [3.245, 5.073, 2.779]], "N": [[6.711, 0.361, 3.242], [3.263, 2.61, 9.286], [0.867, 4.783, 4.879], [7.989, 1.407, 8.95], [8.795, 1.558, 1.405], [0.593, 2.242, 10.256], [0.905, 0.748, 2.367], [8.65, 4.375, 9.638], [1.165, 10.362, 5.32], [8.111, 6.939, 0.91], [9.321, 9.674, 10.228], [2.261, 6.025, 1.61], [3.992, 0.931, 2.569], [3.586, 6.498, 3.915], [2.421, 2.89, 6.377], [5.788, 3.405, 9.737], [4.867, 0.439, 5.356], [8.708, 9.517, 7.47]], "O": [[0.334, 8.095, 1.76], [9.226, 0.291, 4.145], [3.358, 5.212, 9.618], [6.311, 2.702, 4.83], [4.901, 7.14, 5.896], [0.187, 3.394, 2.355], [5.181, 7.416, 1.034], [6.984, 4.479, 7.562], [2.691, 5.687, 6.548], [4.728, 9.014, 3.848], [6.471, 8.528, 9.603], [2.874, 8.374, 6.004], [8.306, 8.817, 2.656], [5.137, 0.365, 8.992], [0.363, 7.339, 5.727], [2.905, 8.733, 2.019], [2.612, 3.478, 3.352], [0.668, 4.26, 7.722], [9.992, 1.534, 7.167], [6.363, 5.926, 9.622], [9.092, 5.285, 6.063], [5.924, 9.107, 7.158], [7.664, 4.59, 2.894], [1.948, 7.566, 10.215], [7.467, 7.042, 6.908], [3.852, 8.636, 8.641], [6.177, 2.693, 2.333], [9.545, 7.302, 8.995], [4.945, 4.391, 3.48], [0.857, 9.043, 8.115], [6.642, 5.119, 5.159], [7.325, 1.129, 6.465], [2.192, 0.956, 7.962], [0.577, 5.29, 10.112], [0.494, 2.186, 4.604], [4.984, 2.283, 7.207], [9.335, 6.483, 3.709], [6.238, 6.945, 3.268], [2.314, 0.06, 10.389], [6.74, 0.735, 0.541], [3.857, 3.812, 1.244], [7.426, 8.967, 5.118]], "Si": [[6.519, 3.83, 3.68], [5.042, 0.188, 3.673], [7.025, 4.481, 9.205], [1.008, 3.507, 3.764], [6.514, 7.201, 0.147], [7.954, 9.806, 3.834], [0.371, 0.597, 4.012], [4.172, 3.823, 10.081], [7.486, 8.623, 6.69], [1.634, 4.404, 6.442], [1.981, 1.518, 9.59], [1.807, 7.638, 1.525], [9.674, 8.859, 8.735], [5.872, 1.639, 5.965], [3.282, 6.829, 5.579], [8.434, 0.671, 10.386], [10.108, 6.046, 5.026], [7.159, 1.418, 1.996], [8.571, 0.861, 7.464], [0.031, 1.992, 1.478], [7.568, 5.479, 6.463], [5.322, 9.259, 8.728], [3.392, 2.265, 7.593], [2.085, 5.848, 10.374]]}}, "structure_relaxed_by_dft": {"cubic_cell_side_angstrom": 10.424, "positions_angstrom": {"Al": [[2.297, 9.029, 9.199], [4.232, 2.732, 2.583], [7.867, 6.348, 2.744], [6.171, 1.64, 9.4], [9.227, 5.993, 10.091], [5.359, 6.071, 4.476], [1.124, 8.795, 6.203], [9.162, 8.471, 1.223], [1.107, 1.471, 6.325], [10.31, 3.757, 9.198], [2.546, 0.069, 1.857], [4.646, 9.031, 5.722], [4.609, 7.715, 2.644], [3.236, 5.068, 2.765]], "N": [[6.699, 0.376, 3.25], [3.251, 2.605, 9.277], [0.868, 4.778, 4.865], [7.953, 1.397, 8.929], [8.77, 1.557, 1.404], [0.58, 2.23, 10.231], [0.906, 0.752, 2.362], [8.632, 4.36, 9.621], [1.167, 10.336, 5.307], [8.096, 6.917, 0.901], [9.306, 9.658, 10.207], [2.254, 6.024, 1.599], [3.993, 0.938, 2.552], [3.571, 6.496, 3.901], [2.423, 2.874, 6.364], [5.773, 3.398, 9.732], [4.844, 0.447, 5.351], [8.696, 9.497, 7.452]], "O": [[0.331, 8.1, 1.775], [9.208, 0.287, 4.134], [3.348, 5.212, 9.589], [6.305, 2.703, 4.828], [4.903, 7.123, 5.882], [0.184, 3.394, 2.344], [5.165, 7.425, 1.019], [6.965, 4.456, 7.548], [2.7, 5.668, 6.536], [4.732, 9.0, 3.842], [6.481, 8.513, 9.572], [2.874, 8.362, 6.004], [8.265, 8.802, 2.631], [5.104, 0.356, 8.975], [0.363, 7.319, 5.735], [2.908, 8.717, 2.026], [2.609, 3.469, 3.347], [0.677, 4.258, 7.712], [9.985, 1.528, 7.173], [6.341, 5.912, 9.602], [9.078, 5.254, 6.053], [5.917, 9.093, 7.138], [7.668, 4.581, 2.89], [1.936, 7.567, 10.192], [7.462, 7.022, 6.909], [3.847, 8.592, 8.62], [6.16, 2.702, 2.331], [9.533, 7.281, 8.97], [4.934, 4.394, 3.486], [0.858, 9.029, 8.1], [6.636, 5.113, 5.144], [7.321, 1.114, 6.431], [2.207, 0.937, 7.946], [0.567, 5.279, 10.094], [0.492, 2.182, 4.599], [4.989, 2.278, 7.212], [9.314, 6.487, 3.709], [6.226, 6.924, 3.244], [2.311, 0.053, 10.374], [6.711, 0.73, 0.544], [3.847, 3.827, 1.249], [7.416, 8.932, 5.103]], "Si": [[6.512, 3.83, 3.678], [5.027, 0.196, 3.669], [7.008, 4.464, 9.193], [1.002, 3.5, 3.755], [6.507, 7.189, 0.143], [7.932, 9.785, 3.822], [0.373, 0.588, 4.005], [4.162, 3.827, 10.063], [7.475, 8.603, 6.678], [1.64, 4.389, 6.428], [1.974, 1.511, 9.573], [1.8, 7.633, 1.524], [9.659, 8.842, 8.719], [5.864, 1.637, 5.957], [3.281, 6.817, 5.568], [8.403, 0.668, 10.365], [10.089, 6.033, 5.023], [7.14, 1.423, 1.995], [8.555, 0.859, 7.449], [0.026, 1.986, 1.473], [7.554, 5.46, 6.457], [5.313, 9.23, 8.707], [3.391, 2.254, 7.585], [2.073, 5.846, 10.346]]}}, "run_times": ["melt and quench on the learned potential PET-MAD-S 1.6 (with VASP's single points, to correct its pressure), 6 runs (98 atoms): 5,170 to 7,918 s each on 4 vCPUs (AMD EPYC).", "r²SCAN+rVV10 relaxation in VASP, 6 runs (98 atoms): 201 to 307 s each on 16 vCPUs (AMD EPYC, Intel Xeon).", "r²SCAN response to a field in VASP, 4 runs (98 atoms): 493 to 1,416 s each on 16 vCPUs (AMD EPYC).", "r²SCAN+rVV10 force constants in VASP, 4 runs (98 atoms): 286 to 608 s each on 16 vCPUs (AMD EPYC, Intel Xeon).", "r²SCAN+rVV10 elastic constants in VASP, 6 runs (98 atoms): 432 to 780 s each on 16 vCPUs (AMD EPYC, Intel Xeon).", "HSE06 levels in VASP, 4 runs (98 atoms): 81 to 147 s each on 16 vCPUs (AMD EPYC, Intel Xeon).", "r²SCAN optical spectrum in VASP, 4 runs (98 atoms): 304 to 559 s each on 16 vCPUs (AMD EPYC, Intel Xeon)."]}